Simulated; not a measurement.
{"formula": "KCu2H3", "space_group": "Cmcm", "property": "orbital make-up of the electronic states", "method": {"name": "r²SCAN, with Löwdin's projections of the states", "program": "our DFT code", "known_error": "In our tests on 61 crystals, our DFT code and VASP agreed within 0.05 eV on a centre and 1 point on a share nine times in ten, but another choice of orbitals often changes a share by 10 to 60% of itself, and typically moves a centre by 0.1 eV, or by 0.3 for an early metal's d and 0.7 for a metal's p."}, "notes": ["Our DFT code projects the states on free atoms' orbitals, made orthogonal by Löwdin's method, and our own script averages over energy, so counts and shares are approximate.", "A shell's centre is the mean energy of the middle 80% of its filled states, over all its element's atoms, and its marks are the means around their 10% and 90% points. Its count includes its share of the bonds, so a formally empty shell has one too.", "Energies are from the valence-band top, and states are counted down to −12 eV, or −17 for K 3p. A shell may have gaps between its marks, so its centre is a mean and needn't be a level. Weight in a distant band can pull a mark far out, and the centre too.", "The shares of the highest filled and the lowest empty state are means over any states that are degenerate with them. Those within 0.3 eV can differ, since a flatter band nearby can outweigh that state.", "The remaining notes are on the crystal's structure and ground state.", "The gap in r²SCAN is typically 20 to 30% too narrow, by our tests."], "caution": "Some of these results are doubtful; see the notes after them.", "values": {"filled_shells": {"K 3p": {"electrons_per_atom": 6.0, "centre_eV": -14.29, "lower_mark_eV": -14.3, "upper_mark_eV": -14.3}, "Cu 3d": {"electrons_per_atom": 9.8, "centre_eV": -2.28, "lower_mark_eV": -4.1, "upper_mark_eV": -1.2}, "H 1s": {"electrons_per_atom": 1.4, "centre_eV": -4.53, "lower_mark_eV": -7.2, "upper_mark_eV": -0.6}}, "shares_within_0.3_eV_of_the_valence_band_top_percent": {"Cu 3d": 49, "H 1s": 41, "the rest": 10}, "shares_within_0.3_eV_of_the_conduction_band_bottom_percent": {"H 1s": 5, "Cu 3d": 3, "the rest": 92}, "shares_of_the_highest_filled_state_percent": {"Cu 3d": 48, "H 1s": 43, "the rest": 9}, "shares_of_the_lowest_empty_state_percent": {"Cu 3d": 3, "H 1s": 1, "the rest": 96}}, "structure": {"cell": {"a": 7.655, "b": 9.687, "c": 4.672}, "sites": [["K", "4c", 0, 0.1868, 0.25], ["Cu", "8e", 0.3398, 0, 0], ["H", "4c", 0, 0.5761, 0.25], ["H", "8g", 0.2269, 0.9161, 0.25]], "relaxed_in": "r²SCAN", "starting_structure": "a calculated one, made by putting other elements into a structure from the Materials Project or the Crystallography Open Database and relaxing it with the learned potential PET-OMat"}, "ground_state": {"method": "r²SCAN", "program": "our DFT code", "energy_above_hull_meV_per_atom": 44, "magnetic_order": "none"}, "notes_on_the_results": {"notes": ["The highest energy at which K 3p holds most of the states is −14.24 eV, and the next band begins 5.60 eV above that.", "The rest of the states lies in shells that aren't named, such as most elements' outer s, or in no orbital, as between the atoms. At the conduction-band bottom it is so large that the named shells are a poor description. Most metals' empty p shells aren't projected on, so their neighbours' counts and shares take in part of that weight."]}, "run_times": {"this_property": ["Our DFT code, r²SCAN single point with density of states (12 atoms, 96 k-points, 972-point k-mesh for the density of states): 17 s on 16 vCPUs (Intel Xeon)."]}}